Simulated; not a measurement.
{"formula": "YScNi2Al", "space_group": "Imm2", "property": "orbital make-up of the electronic states", "method": {"name": "r²SCAN, with Löwdin's projections of the states", "program": "our DFT code", "known_error": "In our tests on 61 crystals, our DFT code and VASP agreed within 0.05 eV on a centre and 1 point on a share nine times in ten, but another choice of orbitals often changes a share by 10 to 60% of itself, and typically moves a centre by 0.1 eV, or by 0.3 for an early metal's d and 0.7 for a metal's p."}, "notes": ["Our DFT code projects the states on free atoms' orbitals, made orthogonal by Löwdin's method, and our own script averages over energy, so counts and shares are approximate.", "A shell's centre is the mean energy of the middle 80% of its filled states, over all its element's atoms, and its marks are the means around their 10% and 90% points. Its count includes its share of the bonds, so a formally empty shell has one too.", "Energies are from the Fermi level, and states are counted down to −12 eV, or −17 for Y 4d, Sc 3d and Al 3p. A shell may have gaps between its marks, so its centre is a mean and needn't be a level. Weight in a distant band can pull a mark far out, and the centre too.", "Densities of states are of both spins, and are converged to about 5%, except beside narrow peaks and in dips. Those at the Fermi level are averaged over about 0.1 eV, so beside a steep edge they take in its tail.", "The rest of the states lies in shells that aren't named, such as most elements' outer s, or in no orbital, as between the atoms. Most metals' empty p shells aren't projected on, so their neighbours' counts and shares take in part of that weight.", "The d shells of Y and Sc are wide enough to take in part of the neighbours' states, so their weight in the filled states and at the Fermi level can be too high."], "structure": {"cell": {"a": 4.122, "b": 5.252, "c": 8.025}, "sites": [["Y", "2a", 0, 0, 0], ["Sc", "2a", 0, 0, 0.4063], ["Ni", "4d", 0, 0.2676, 0.703], ["Al", "2b", 0, 0.5, 0.2022]], "relaxed_in": "r²SCAN", "starting_structure": "a calculated one from the Open Quantum Materials Database"}, "values": {"filled_shells": {"Y 4d": {"electrons_per_atom": 2.3, "centre_eV": -2.36, "lower_mark_eV": -4.9, "upper_mark_eV": -0.4}, "Sc 3d": {"electrons_per_atom": 1.7, "centre_eV": -1.87, "lower_mark_eV": -4.1, "upper_mark_eV": -0.2}, "Ni 3d": {"electrons_per_atom": 8.9, "centre_eV": -2.1, "lower_mark_eV": -3.0, "upper_mark_eV": -1.1}, "Al 3p": {"electrons_per_atom": 2.6, "centre_eV": -2.6, "lower_mark_eV": -4.8, "upper_mark_eV": -0.3}}, "states_at_the_fermi_level_per_eV_per_atom": 0.59, "mean_states_per_eV_per_atom_in_ranges_from_the_fermi_level": {"−1.5 to 0 eV": 0.8, "−0.3 to 0 eV": 0.72, "0 to 0.3 eV": 0.71, "0 to 1.5 eV": 0.92}, "shares_at_the_fermi_level_percent": {"Ni 3d": 30, "Sc 3d": 21, "Al 3p": 21, "Y 4d": 17, "the rest": 11}, "states_at_the_fermi_level_per_eV_per_atom_of_its_element": {"Y 4d": 0.52, "Sc 3d": 0.62, "Ni 3d": 0.44, "Al 3p": 0.62}}, "ground_state": {"method": "r²SCAN", "program": "our DFT code", "energy_above_hull_meV_per_atom": 20, "magnetic_order": "none"}, "notes_on_the_results": {"notes": ["Within 1.5 eV of the Fermi level the density of states, per eV and atom and averaged over about 0.1 eV, is highest (1.52) at −1.35 eV. Within 1.5 eV of the Fermi level it is lowest (0.52) at −0.60 eV."]}, "run_times": {"this_property": ["Our DFT code, r²SCAN single point with density of states (5 atoms, 11×11×11 k-mesh, 20×20×20 k-mesh for the density of states): 1.8 min on 16 vCPUs (Intel Xeon)."]}}